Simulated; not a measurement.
{"formula": "IrCu3", "space_group": "R-3m", "property": "relaxed structure and formation energy", "method": {"name": "r²SCAN", "program": "our DFT code", "known_error": "On alloys and other crystals with few anions or none in our tests, it missed measured formation enthalpies by 0.05 eV per atom and volumes by 1.5% on average. Its competing phases and elements may have used any of our builds. Put on one zero, their energies agreed within 0.13 meV per atom in nine of ten, but about one magnetic run in fifty ended in another state."}, "notes": ["A learned potential took the relaxation's first steps, and DFT finished it. No distortion of lower symmetry was looked for, except any that an order of spins or orbitals brings, so the crystal may be unstable against one.", "The values with spin–orbit coupling rest on a further run, with no atom moved. All the others leave it out. In our tests on six compounds, our DFT code and VASP differed by 0.01 eV per atom on average in the coupling's effect on the formation energy.", "The hull is built from a list of measured and predicted phases of these elements, in the same method. Most of those were relaxed by a learned potential and then loosely by DFT, which in a few left the potential's cell as it was.", "In our tests the cohesive energies of 22 transition metals missed by 0.4 eV per atom on average, and a compound carries its elements' errors in proportion.", "The states at the Fermi level are averaged over about 0.1 eV.", "A label such as Cu1 counts that element's sites, in the structure's order.", "The formation energy is relative to fcc Ir and fcc Cu."], "structure": {"cell": {"a": 2.623, "c": 25.014}, "sites": [["Ir", "3a", 0, 0, 0], ["Cu", "3b", 0, 0, 0.5], ["Cu", "6c", 0, 0, 0.2469]], "relaxed_in": "r²SCAN", "before_relaxation": {"source": "a calculated one from the Alexandria database", "space_group": "R-3m", "cell": {"a": 2.654, "c": 25.283}, "sites": [["Ir", "3a", 0, 0, 0], ["Cu", "3b", 0, 0, 0.5], ["Cu", "6c", 0, 0, 0.2473]]}}, "values": {"formation_energy_eV_per_atom": 0.053, "energy_above_hull_meV_per_atom": 53, "cohesive_energy_eV_per_atom": 4.65, "band_gap_eV": 0.0, "states_at_fermi_level_per_eV_per_atom": 0.51, "unenhanced_sommerfeld_coefficient_mJ_per_K2_per_mol_of_atoms": 1.19, "density_g_per_cm3": 12.8, "volume_Å3_per_atom": 12.42, "magnetic_order": "none", "formation_energy_with_spin_orbit_eV_per_atom": 0.043, "band_gap_with_spin_orbit_eV": 0.0, "states_at_fermi_level_with_spin_orbit_per_eV_per_atom": 0.49, "dimensions_of_bonding": 3, "is_polar": false, "nearest_neighbours_Å": {"Cu–Cu": 2.51, "Ir–Ir": 2.62}, "neighbours": {"Ir": "6 Ir at 2.62 Å and 6 Cu at 2.64 Å [cuboctahedron]", "Cu1": "12 Cu (6 at 2.51 and 6 at 2.62 Å) [cuboctahedron]", "Cu2": "9 Cu (3 at 2.51 and 6 at 2.62 Å) and 3 Ir at 2.64 Å [cuboctahedron]"}, "lowest_mixture_of_other_formulas": [{"formula": "Cu", "share_of_atoms": 0.75}, {"formula": "Ir", "share_of_atoms": 0.25}], "energy_above_that_mixture_meV_per_atom": 53}, "notes_on_the_results": {"notes": ["Another structure of this formula, one from Alexandria in space group Pnma, lies 22 meV per atom below the crystal. That structure has a formation energy of 0.032 eV per atom and 12.3 Å³ per atom, and is listed with 16 atoms in its primitive cell. On its own mesh of k-points, that structure's gap is zero in r²SCAN.", "No lower state came from starting with parallel or opposed spins."]}, "run_times": {"relaxation_and_ground_state": ["The learned potential PET-MAD, first guess at the structure, which DFT may not use (4 atoms): 14 s on 4 vCPUs (AMD EPYC).", "Our DFT code, r²SCAN single point, 6 runs: from 6 s (4 atoms, 196 k-points, spin-polarised) to 23 s (8 atoms, 392 k-points, spin-polarised, light settings) on 4 vCPUs (Intel Xeon), summing to 69 s.", "Our DFT code, r²SCAN single point, 2 runs (8 atoms, 392 k-points, spin-polarised, light settings): 15 s each on 16 vCPUs (Intel Xeon).", "Our DFT code, r²SCAN relaxation (4 atoms, 784 k-points, 7 steps): 19 s on 4 vCPUs (Intel Xeon).", "Our DFT code, r²SCAN relaxation (4 atoms, 5,292 k-points, 5 steps): 10 s on 16 vCPUs (Intel Xeon).", "Our DFT code, r²SCAN single point with band energies (4 atoms, 1,024 k-points, bands at 438 k-points): 17 s on 4 vCPUs (Intel Xeon).", "Our DFT code, r²SCAN single point with density of states (4 atoms, 3,125 k-points): 27 s on 4 vCPUs (Intel Xeon).", "Our DFT code, r²SCAN+SOC single point with density of states (4 atoms, 3,125 k-points): 25 s on 16 vCPUs (Intel Xeon).", "Together these used 27 vCPU-minutes."]}}